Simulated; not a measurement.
{"title": "AsH₃(g) → AsH₂* + H*, at two top atoms that face each other across a trough (bare In and bare P) on InP(110)", "sort": "dissociative adsorption", "process": "epitaxy on InP from the vapour, or its doping, pretreatment or contamination", "equation": "AsH₃(g) → AsH₂* + H*", "surface": "InP(110): unreconstructed, and the face of cleavage rather than the usual one of growth. It is clean. The site is two top atoms that face each other across a trough (In and P), which are bare. In the equation, * marks a group on the surface.", "molecules": ["arsine"], "series": [{"series": "dissociative adsorption, as the site changes (reaction: AsH₃(g) → AsH₂* + H*; crystal: InP; face: (110); cover of the other sites: none)", "what_changes": "the site", "here": "at two top atoms that face each other across a trough (bare In and bare P)"}, {"series": "dissociative adsorption, as the crystal changes (reaction: AsH₃(g) → AsH₂* + H*; face: (110); cover of the other sites: none; site: two top atoms that face each other across a trough)", "what_changes": "the crystal", "here": "InP, at two top atoms that face each other across a trough (bare In and bare P)"}, {"series": "dissociative adsorption, as the reaction changes (crystal: InP; face: (110); cover of the other sites: none; at two top atoms that face each other across a trough (bare In and bare P))", "what_changes": "the reaction", "here": "AsH₃(g) → AsH₂* + H*"}], "method": {"slab": "The slab has 5 atomic layers, and was built at the bulk's r²SCAN+rVV10 lattice constants. Its lowest layer is held, as is the underside's ending of H. The top's reconstruction and cover were chosen, and weren't tested against others. For this record DFT relaxed all but the 24 held atoms of the slab's 72 (In₃₀P₃₀H₁₂), in a periodic cell of 12.49 by 11.77 Å at 90° (1.47 nm²) that is 25 Å high. Any DFT that went into making the slab beforehand, as for its lattice constants, was done in our DFT code, another plane-wave PAW code.", "dft": "Plane-wave PAW DFT in VASP 6.6.1, with a cutoff of 500 eV, a 2×2 mesh of k-points shifted from Γ by 0.5 and 0.5 of a step, Gaussian smearing of 0.02 eV and a dipole correction. Each gas is one molecule in a box, at the same cutoff. The PAW datasets are VASP's As_d, H_GW, In_d and P_h, whose projectors are applied in real space on slabs. Structures were converged on r²SCAN+rVV10's own forces, to 0.03 eV/Å unless a doubt says otherwise, by our optimiser, in which a learned potential only chooses the next point. Each energy is then a single point from a fresh start, with its total moment held at a whole number. Where a closed shell on a slab had orbitals that polarise easily, or a narrow gap, a start with opposed moments was tried too, and a triplet if that won, if the gap was narrow or, in r²SCAN+rVV10, if one atom had filled and empty levels close together. A molecule with a small gap was tried at other total moments. Other methods began from r²SCAN+rVV10's moments, and on a slab kept an open shell's total. The lowest state is given, and that search can miss a lower one. The values in HSE06-D3(BJ), rev-vdW-DF2 and RPBE are such single points on r²SCAN+rVV10's structures, and not those methods' own minima or saddles. RPBE has no dispersion term, so can put a state that dispersion binds, as it does a large adsorbed molecule, far too high. Short launches in RPBE start each run, seed its spins, and print the charges of r²SCAN+rVV10's orbitals, which they then hold still. Their energies and forces, of which VASP can warn, aren't used.", "search": "Paths were searched with the potential PET-MAD (PET-MAD-S 1.6, learned from r²SCAN without spin), with D3(BJ) added. From 2 choices of reacting atoms it relaxed 96 poses with the bonds half made, tried to climb from 8 of them to saddles, and drove the bonds from 10 other starts, and found 15 paths, repeats included. The choices were of these sorts: AsH₂ goes to the In atom and H to the P atom; AsH₂ goes to the P atom and H to the In atom. 3 of the lowest paths were then tried in DFT. The record gives one that runs downhill from the gas if there is one, and otherwise the lowest, preferring those without side reactions. Each saddle has a negative curvature in DFT, and was followed down on both sides. A lower path, or another reaction altogether, may exist. Any barrier between the gas and the path's start wasn't searched for in DFT.", "zero_point_terms": "They are harmonic, from the vibrations of 12 atoms at and around the reacting bonds, with all the others held. Each is for r²SCAN+rVV10's own states, and needn't suit a method whose value is between others. DFT's are from central differences of 0.03 Å, which soften the turning of an X–H, so that a free H₂'s or HF's reads up to about 200i cm⁻¹. "}, "known_errors": ["This sort of step missed our check against measurements. Against 3 measured activation energies of hydrides' and HCl's sticking on Si(001) and Ge(001), with zero-point terms added and the lowest of our mechanisms for each, r²SCAN+rVV10 was off by 0.33 eV on average (98% of their mean size), and too low in each. On the same structures the error was 0.26 eV (77%) in HSE06-D3(BJ), 0.21 eV (62%) in rev-vdW-DF2, 0.19 eV (57%) in RPBE. An apparent activation energy of sticking is only a rough measure of the saddle's energy from the gas. These checks, and any counts of repeated searches, are from calculations in our DFT code, another code. On our DFT code's structures for 81 cases, VASP's barriers and energies differed from that code's by a mean 0.016 eV in r²SCAN+rVV10 (1.4% of their mean size), by 0.009 eV or less in HSE06-D3(BJ) and RPBE (under 1%), and by 0.031 eV in rev-vdW-DF2 (3%). In the 38 quickest of 64 cases that were repeated whole, r²SCAN+rVV10's values differed by a median 0.013 eV (1%). But three of those searches ended with another path or site, and had values up to fourfold, or 1.5 eV, apart.", "In 94 random steps of this kind, a second search with two to four times the tries found a path more than 0.1 eV lower, or one with no barrier, in 6, where barriers averaged 1.0 eV. Six slower ones hadn't ended, and neither search can find a mechanism that wasn't among its routes.", "In our DFT code, a finer k-mesh moved barriers and reaction energies by under 0.01 eV on average (under 1%), and by 0.17 eV at most.", "Energies are electronic ones, extrapolated to no smearing, with no zero-point, thermal or entropy terms and no spin–orbit coupling. They hold for this slab and coverage, and the slab's size wasn't varied for this case."], "reacting_bonds": {"site_and_mechanism": "AsH₂ goes to the In atom and H to the P atom", "bonds_to_form": ["As73–In8", "H74–P10"], "bonds_to_break": ["As73–H74"]}, "outcome": "One saddle was found on the path.", "values": [{"quantity": "barrier", "definition": "The energy of the saddle less that of the path's start.", "eV": {"r²SCAN+rVV10": 0.29, "HSE06-D3(BJ)": 0.32, "rev-vdW-DF2": 0.27, "RPBE": 0.33}, "agreement": "The slab's 3 methods with dispersion span 0.05 eV, or 17% of r²SCAN+rVV10's value.", "zero_point_term_to_add_eV": {"r²SCAN+rVV10": -0.1}}, {"quantity": "saddle's energy from the gas", "definition": "The energy of the saddle less that of the reactants apart. It's negative where the saddle lies below the gas's level.", "eV": {"r²SCAN+rVV10": -0.36, "HSE06-D3(BJ)": -0.48, "rev-vdW-DF2": -0.26, "RPBE": 0.24}, "agreement": "The slab's 3 methods with dispersion agree on the sign, and span 0.22 eV, or 61% of r²SCAN+rVV10's value. RPBE, without dispersion, has the opposite sign to r²SCAN+rVV10.", "zero_point_term_to_add_eV": {"r²SCAN+rVV10": -0.05}}, {"quantity": "reverse barrier", "definition": "The energy of the saddle less that of the path's end.", "eV": {"r²SCAN+rVV10": 0.4, "HSE06-D3(BJ)": 0.42, "rev-vdW-DF2": 0.4, "RPBE": 0.44}, "agreement": "The slab's 3 methods with dispersion span 0.02 eV, or 5% of r²SCAN+rVV10's value.", "zero_point_term_to_add_eV": {"r²SCAN+rVV10": -0.09}}, {"quantity": "adsorption energy", "definition": "The energy of the path's start less that of the reactants apart. It's negative where the gas binds, before it reacts. Only places near the reacting sites were searched.", "eV": {"r²SCAN+rVV10": -0.64, "HSE06-D3(BJ)": -0.8, "rev-vdW-DF2": -0.53, "RPBE": -0.09}, "agreement": "The slab's 3 methods with dispersion agree on the sign, and span 0.27 eV, or 42% of r²SCAN+rVV10's value. RPBE, without dispersion, has the same sign as r²SCAN+rVV10.", "zero_point_term_to_add_eV": {"r²SCAN+rVV10": 0.05}}, {"quantity": "reaction energy", "definition": "The energy of the path's end less that of the reactants apart. It's negative where the step releases energy. The product is the minimum in which this path ends, and may not be the lowest.", "eV": {"r²SCAN+rVV10": -0.75, "HSE06-D3(BJ)": -0.9, "rev-vdW-DF2": -0.66, "RPBE": -0.2}, "agreement": "The slab's 3 methods with dispersion agree on the sign, and span 0.24 eV, or 32% of r²SCAN+rVV10's value. RPBE, without dispersion, has the same sign as r²SCAN+rVV10.", "zero_point_term_to_add_eV": {"r²SCAN+rVV10": 0.04}}], "rate_constants": {"about": "log₁₀ of rates in s⁻¹ over one saddle at one site, by harmonic transition-state theory. Each takes its method's energies, and r²SCAN+rVV10's quantum vibrations of the atoms that the zero-point terms cover, with those under 50 cm⁻¹ raised to that. The spread is that of the methods with dispersion. It isn't the whole error, since tunnelling, other paths, anharmonic motion and the other atoms' entropy are left out. None is given where a barrier is too low for the theory, or from a molecule that the method binds by under 3kT. They haven't been checked against measurements, and aren't rates of growth or etching.", "tables": [{"of": "From the gas over the saddle. It's for a free site and an ideal gas at 1 Torr, and holds while adsorbed molecules mostly desorb again. None is given where they would mostly fill the site.", "rates": [{"celsius": 400, "log10_per_second": {"r²SCAN+rVV10": null, "HSE06-D3(BJ)": null, "rev-vdW-DF2": 4.6, "RPBE": 0.8}}, {"celsius": 550, "log10_per_second": {"r²SCAN+rVV10": null, "HSE06-D3(BJ)": null, "rev-vdW-DF2": 4.3, "RPBE": 1.2}}, {"celsius": 700, "log10_per_second": {"r²SCAN+rVV10": null, "HSE06-D3(BJ)": null, "rev-vdW-DF2": 4.1, "RPBE": 1.5}}]}, {"of": "From the path's start over the saddle. The molecule can desorb instead, so this doesn't rank gases by how readily they react.", "rates": [{"celsius": 400, "log10_per_second": {"r²SCAN+rVV10": 10.6, "HSE06-D3(BJ)": 10.4, "rev-vdW-DF2": 10.7, "RPBE": null}, "spread_in_decades": 0.3}, {"celsius": 550, "log10_per_second": {"r²SCAN+rVV10": 10.9, "HSE06-D3(BJ)": 10.7, "rev-vdW-DF2": 11.0, "RPBE": null}, "spread_in_decades": 0.3}, {"celsius": 700, "log10_per_second": {"r²SCAN+rVV10": 11.1, "HSE06-D3(BJ)": 11.0, "rev-vdW-DF2": 11.2, "RPBE": null}, "spread_in_decades": 0.2}]}, {"of": "Backwards from the path's end over the saddle.", "rates": [{"celsius": 400, "log10_per_second": {"r²SCAN+rVV10": 10.2, "HSE06-D3(BJ)": 10.0, "rev-vdW-DF2": 10.2, "RPBE": 9.9}, "spread_in_decades": 0.2}, {"celsius": 550, "log10_per_second": {"r²SCAN+rVV10": 10.6, "HSE06-D3(BJ)": 10.5, "rev-vdW-DF2": 10.6, "RPBE": 10.4}, "spread_in_decades": 0.1}, {"celsius": 700, "log10_per_second": {"r²SCAN+rVV10": 11.0, "HSE06-D3(BJ)": 10.9, "rev-vdW-DF2": 11.0, "RPBE": 10.7}, "spread_in_decades": 0.1}]}]}, "notes": ["HSE06-D3(BJ)'s exact exchange is on VASP's coarser grid (PRECFOCK = Fast). "], "states": {"about": "All of these are r²SCAN+rVV10's, unless a key names another method. An atom's number is its place in the cell, and a bonded neighbour is any atom within about 1.3 times the sum of the covalent radii, which at a saddle can be a mere contact. Energies count from the surface before the step, with any arriving gas far away. An imaginary wavenumber is from DFT's curvature along a direction that the optimiser's model gave, so its size is roughly a lower limit. Stiff vibrations are the harmonic ones above 1300 cm⁻¹, of the atoms around the reacting bonds alone. A slab's gap and edges are those of the whole thin slab at its k-points, surface states and underside included, so they aren't the material's own. Those points omit Γ, so they can overstate even the slab's gap, and serve only to compare states. Where a molecule has no bound empty level, its LUMO is a state of its box. The dipole is the whole cell's, and is positive where its positive end is on top. Bader's charges are from VASP's smooth valence density, in basins that critic2 found, and in tests lay up to 0.23 e from those of our DFT code (about 6% of Si's, and 10% of H's). ", "in_order": [{"state": "the surface before the step", "is": "a minimum", "bonded_neighbours_Å": {"In8": "P5 2.51, P4 2.51, P20 2.52", "P10": "In1 2.51, In2 2.51, In22 2.57"}, "bader_charges_e": {"In8": 0.84, "P10": -0.8}, "gap_eV": {"r²SCAN+rVV10": 1.96, "HSE06-D3(BJ)": 2.37}, "band_edges_from_the_vacuum_eV": {"r²SCAN+rVV10": {"highest_filled": -5.61, "lowest_empty": -3.66}, "HSE06-D3(BJ)": {"highest_filled": -5.83, "lowest_empty": -3.46}}, "dipole_e_Å": -0.01}, {"state": "the arriving gas", "is": "a molecule of AsH₃", "lengths_Å": {"As73–H74": 1.52}, "stiff_vibrations_per_cm": [2180, 2200, 2201], "bonded_neighbours_Å": {"As73": "H76 1.52, H75 1.52, H74 1.52", "H74": "As73 1.52"}, "bader_charges_e": {"As73": 0.73, "H74": -0.24}, "homo_lumo_gap_eV": {"r²SCAN+rVV10": 6.74, "HSE06-D3(BJ)": 6.83}}, {"state": "the path's start", "is": "a minimum", "energy_eV": -0.64, "lengths_Å": {"As73–In8": 2.88, "H74–P10": 3.08, "As73–H74": 1.5}, "stiff_vibrations_per_cm": [2216, 2245, 2262], "bonded_neighbours_Å": {"In8": "P20 2.53, P5 2.53, P4 2.53, As73 2.88", "P10": "In2 2.51, In1 2.51, In22 2.58", "As73": "H75 1.50, H74 1.50, H76 1.51, In8 2.88", "H74": "As73 1.50"}, "bader_charges_e": {"In8": 0.87, "P10": -0.83, "As73": 0.7, "H74": -0.18, "sum over the atoms from the gas": 0.11}, "gap_eV": {"r²SCAN+rVV10": 1.98, "HSE06-D3(BJ)": 2.4}, "dipole_e_Å": 0.34}, {"state": "the saddle", "is": "a saddle", "energy_eV": -0.36, "lengths_Å": {"As73–In8": 2.7, "H74–P10": 1.71, "As73–H74": 1.84}, "angles_deg": {"H74–As73–In8": 115, "As73–H74–P10": 162}, "imaginary_wavenumber_per_cm": 640, "stiff_vibrations_per_cm": [2195, 2228], "bonded_neighbours_Å": {"In8": "P5 2.55, P4 2.56, P20 2.58, As73 2.70", "P10": "H74 1.71, In2 2.52, In1 2.54, In22 2.60", "As73": "H75 1.51, H76 1.51, H74 1.84, In8 2.70", "H74": "P10 1.71, As73 1.84"}, "bader_charges_e": {"In8": 0.87, "P10": -0.75, "As73": 0.29, "H74": 0.05, "sum over the atoms from the gas": -0.08}, "gap_eV": {"r²SCAN+rVV10": 1.91, "HSE06-D3(BJ)": 2.32}, "dipole_e_Å": 0.15}, {"state": "the path's end", "is": "a minimum", "energy_eV": -0.75, "lengths_Å": {"As73–In8": 2.64, "H74–P10": 1.41, "As73–H74": 3.05}, "stiff_vibrations_per_cm": [2154, 2179, 2397], "bonded_neighbours_Å": {"In8": "P5 2.58, P4 2.58, P20 2.61, As73 2.64", "P10": "H74 1.41, In2 2.56, In1 2.56, In22 2.62", "As73": "H75 1.52, H76 1.52, In8 2.64", "H74": "P10 1.41"}, "bader_charges_e": {"In8": 0.84, "P10": -0.21, "As73": 0.19, "H74": -0.4, "sum over the atoms from the gas": -0.7}, "gap_eV": {"r²SCAN+rVV10": 1.84, "HSE06-D3(BJ)": 2.28}, "dipole_e_Å": -0.09}]}, "structures": {"about": "Positions in Å of the reacting groups and the atoms that hold them, with the vacuum along +z. The slab is periodic in its plane, so two bonded atoms may be printed a cell apart. The minima and saddles are r²SCAN+rVV10's.", "the path's start": "In1 -0.01 11.28 15.32; In2 4.15 11.28 15.31; P4 2.09 4.16 15.98; P5 6.25 4.14 15.98; In8 4.18 5.50 15.46; P10 2.08 10.03 15.96; P20 4.16 7.26 13.64; In22 2.09 8.74 13.73; As73 4.38 7.16 17.81; H74 3.82 8.54 18.01; H75 5.74 7.39 18.39; H76 3.77 6.52 19.03", "the saddle": "In1 -0.11 11.33 15.31; In2 4.27 11.35 15.29; P4 2.09 4.12 16.00; P5 6.24 4.15 16.02; In8 4.16 5.59 15.69; P10 2.10 10.18 15.81; P20 4.18 7.21 13.68; In22 2.13 8.71 13.66; As73 3.60 7.51 17.50; H74 2.66 8.94 16.85; H75 4.74 7.95 18.38; H76 2.78 6.85 18.59", "the path's end": "In1 -0.24 11.43 15.28; In2 4.38 11.41 15.30; P4 2.11 4.13 16.01; P5 6.21 4.13 16.00; In8 4.16 5.68 15.87; P10 2.07 10.35 15.57; P20 4.18 7.18 13.73; In22 2.13 8.64 13.59; As73 4.01 7.42 17.85; H74 2.08 9.49 16.70; H75 5.48 7.28 18.19; H76 3.62 6.30 18.80"}, "run_times": ["relaxations with the learned potential PET-MAD and D3(BJ) (72 atoms): 23 s on 8 vCPUs (AMD EPYC).", "search for the step's paths with the learned potential PET-MAD and D3(BJ) (76 atoms): 1,088 s on 16 vCPUs (AMD EPYC).", "r²SCAN+rVV10 relaxation in VASP, with the learned potential PET-MAD choosing the steps, 4 runs (72 to 76 atoms): 727 to 1,401 s each on 32 vCPUs (AMD EPYC, Intel Xeon).", "r²SCAN+rVV10 single point in VASP, after a rough start in RPBE, 7 runs (72 to 76 atoms): 436 to 914 s each on 32 vCPUs (AMD EPYC, Intel Xeon).", "r²SCAN+rVV10 relaxation of a molecule in VASP, with the learned potential PET-MAD choosing the steps (4 atoms): 108 s on 8 vCPUs (AMD EPYC).", "r²SCAN+rVV10 single point of a molecule in VASP, after a rough start in RPBE (4 atoms): 115 s on 8 vCPUs (AMD EPYC).", "r²SCAN+rVV10 search for saddles and their ends in VASP, with the learned potential PET-MAD choosing the steps (76 atoms): 7,525 s on 32 vCPUs (AMD EPYC).", "rev-vdW-DF2 single point of a molecule in VASP, after a rough start in RPBE (4 atoms): 38 s on 8 vCPUs (Intel Xeon).", "RPBE single point of a molecule in VASP, after a rough start in RPBE (4 atoms): 15 s on 8 vCPUs (Intel Xeon).", "HSE06-D3(BJ) single point of a molecule in VASP, after a rough start in RPBE (4 atoms): 21 s on 8 vCPUs (Intel Xeon).", "rev-vdW-DF2 single point in VASP, after a rough start in RPBE, 4 runs (72 to 76 atoms): 347 to 424 s each on 32 vCPUs (AMD EPYC).", "RPBE single point in VASP, after a rough start in RPBE, 4 runs (72 to 76 atoms): 257 to 396 s each on 32 vCPUs (AMD EPYC, Intel Xeon).", "HSE06-D3(BJ) single point in VASP, after a rough start in RPBE, 4 runs (72 to 76 atoms): 3,175 to 7,247 s each on 32 vCPUs (AMD EPYC, Intel Xeon).", "r²SCAN+rVV10 force constants by finite differences in VASP, 4 runs (72 to 76 atoms): 8,796 to 14,562 s each on 32 vCPUs (AMD EPYC, Intel Xeon).", "r²SCAN+rVV10 force constants by finite differences in VASP (4 atoms): 520 s on 8 vCPUs (Intel Xeon)."]}